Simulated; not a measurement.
{"step": "cyclo[CH(SiI2)CHCHCHCH]* → cyclo[CH(SiI)CHCHCHCH]* + I*", "face": "ZrSi₂(021)", "about": "Part of a network of reactions for the thermal atomic layer deposition of ZrSi2 on itself. The slab was cut from the crystal at rev-vdW-DF2's lattice (a = 3.698, b = 14.789, c = 3.674 Å), and is 8.9 Å thick, with its lowest 56% of atoms held and Si outermost. In rev-vdW-DF2 it had the lowest surface energy, by only 2.8%, of 36 endings of 9 low-index faces that aren't polar, each in its smallest cell, at chemical potentials midway between those of the film's equilibria with its two neighbouring solids. In rev-vdW-DF2's tests of this slab with Cl, CO and an adatom, a finer k-mesh than the energies' moved an energy of adsorption by up to 0.02 eV (1.3%), a wider cell (where the site was the same) by 0.03 eV (2.3%), and more held layers by 0.10 eV (7.1%), where the percentages are of those energies' mean size. By rev-vdW-DF2's static energies this ending would take up more Si even at the film's Si-poor limit, so a lone fragment here binds to a face that would probably be partly covered.", "method": "Plane-wave PAW DFT in our DFT code. rev-vdW-DF2 made the structures and vibrations, from starts that learned potentials proposed, and r²SCAN+rVV10, optB88-vdW and RPBE are single points on those structures. optB88-vdW is close kin to rev-vdW-DF2, so their agreement shows little, and RPBE has no dispersion, so it binds large fragments too weakly. A star marks what is adsorbed. Each fragment is alone in its cell on a clean face, where a film that grows is crowded and rough. Energies are electronic, with no zero-point energy unless they say so. The slab is Zr18Si36, with its lowest 30 atoms held, in a cell of 0.92 nm² by 25 Å, with a dipole correction. Its k-mesh is 2×2 shifted for structures and 3×3 for energies, which are extrapolated from a Gaussian smearing of 0.2 eV. Each energy had a search for lower electronic states. rev-vdW-DF2's also tested for a magnet, and the other methods have spin only where it found one. Wavenumbers are with the slab held still, so by the reduced mass the stretch of a bond to one of its atoms is too low, by up to about half where that atom is much the lighter. Reactants and products are each at their lowest found, and apart, from runs that aren't among those timed here. Atoms count as bonded within 1.22 times the sum of their covalent radii plus 0.1 Å, and hollows of different stacking aren't told apart.", "search": "The learned potential PET-MAD began 18 scans and 40 guesses with the bonds half made, and refined the lowest, which it also tried at 24 other places. Another learned potential climbed from 32 copies of the lowest tops. DFT tried 3 of the lowest paths, and a lower one may exist. Moves between sites and conformers are taken to be faster than the step. One calculator jumped between all these structures, which is the likely cause of any warning on its trajectory's energy.", "known_errors": ["Against 15 barriers of small molecules on Ru, Rh, Ir and NiAl, derived from measurements (three are those of functionals that match molecular beams, one of them RPBE), the mean absolute error was 0.41 eV (46% of the mean size) in rev-vdW-DF2, 0.50 (55%) in r²SCAN+rVV10, 0.35 (39%) in optB88-vdW and 0.16 (18%) in RPBE. On average rev-vdW-DF2 put the 7 from the gas 0.56 eV (77%) too low, the 5 splittings on the surface 0.29 eV (31%) too low and the 3 recombinations 0.28 eV (22%) too high. In rev-vdW-DF2, 29 differences between them of over 0.2 eV (0.87 on average) were 58% off, and 86% had the right sign. So rev-vdW-DF2 missed our pass mark (0.2 eV and 25%, with differences under 50% off and 85% right in sign). RPBE met it. Trends between faces are barely tested. No measured case had a halogen, a precursor or a large ligand, or was on Mo or a silicide.", "A random 162 steps were searched again on PET-MAD alone, about three times as hard and from another seed. In rev-vdW-DF2 its top was over 0.1 eV lower (about 14% of a typical barrier) in 24, and that much higher in 11. Only 10 of the lower ones were converged saddles that lead to the products, and those were at most 0.5 eV lower.", "As a test of the program alone, VASP made r²SCAN+rVV10 single points on the same structures for 1099 steps of smaller fragments without spin. Its barriers differed from our DFT code's by a mean 0.004 eV (0.6% of their mean size), and by at most 0.03."], "outcome": "The top is a saddle that was converged on DFT's forces, with a negative curvature along its mode. DFT relaxations from its two sides gave the structures before and after it. Those could stop at 0.05 eV/Å, so either may be a shelf and no true minimum. The saddle's mode hardly changes the reacting I–Si distance, so it's mainly another motion, such as a turn, a slide or an approach to the slab.", "top_above_the_reactants_eV": {"rev-vdW-DF2": 0.17, "r²SCAN+rVV10": 0.12, "optB88-vdW": 0.13, "RPBE": -0.01, "range": "0.18 eV, 167% of their mean size (0.05 eV without RPBE)"}, "reaction_energy_eV": {"rev-vdW-DF2": -1.0, "r²SCAN+rVV10": -1.19, "optB88-vdW": -0.94, "RPBE": -1.24, "range": "0.30 eV, 27% of their mean size (0.25 eV without RPBE)", "signs": "agree"}, "rates": {"about": "By transition-state theory, at kT/h over the highest in free energy of the top and the two sides, with no tunnelling, diffusion or count of equivalent paths. Where two fragments meet, a constant is per site, and is to be multiplied by both coverages. The adsorbate's atoms vibrate harmonically on a rigid slab, with imaginary modes and those under 50 cm⁻¹ raised to that, which understates the entropy of what is loosely bound.", "°C": [200, 300, 400], "forward": {"rev-vdW-DF2_zero_point_change_to_the_top_eV": -0.03, "rev-vdW-DF2_prefactor_over_the_top_at_300_°C_per_s": "4.8e+12", "log10_rate_constant_per_s": {"rev-vdW-DF2": [11.1, 11.4, 11.6], "r²SCAN+rVV10": [11.7, 11.9, 12.0], "optB88-vdW": [11.6, 11.8, 12.0], "RPBE": [13.0, 13.0, 13.0], "range": [1.9, 1.6, 1.4], "range_without_RPBE": [0.6, 0.5, 0.4]}}, "backward": {"rev-vdW-DF2_zero_point_change_to_the_top_eV": -0.03, "rev-vdW-DF2_prefactor_over_the_top_at_300_°C_per_s": "9.6e+12", "log10_rate_constant_per_s": {"rev-vdW-DF2": [0.8, 3.0, 4.5], "r²SCAN+rVV10": [-0.7, 1.7, 3.4], "optB88-vdW": [1.9, 3.9, 5.3], "RPBE": [0.1, 2.4, 4.0], "range": [2.6, 2.2, 1.9], "range_without_RPBE": [2.6, 2.2, 1.9]}}}, "in_rev-vdW-DF2": {"apart": {"cyclo[CH(SiI2)CHCHCHCH]*": "I to 1 Zr; Si to 1 Si; C to 1 Si; C to 1 Zr (×3)", "I*": "I to 1 Si and 1 Zr", "cyclo[CH(SiI)CHCHCHCH]*": "Si to 2 Si and 1 Zr; C to 1 Si (×2)"}, "along_the_path": {"before": {"eV_against_the_top_on_the_structures_mesh": -0.12, "parting_I1–Si2_Å": 2.56, "bonded": "I to 1 Zr; Si to 1 Si; C to 1 Si (×2)"}, "top": {"eV_against_the_top_on_the_structures_mesh": 0.0, "parting_I1–Si2_Å": 2.6, "bonded": "I to 1 Zr; Si to 1 Si; C to 1 Si"}, "after": {"eV_against_the_top_on_the_structures_mesh": -0.68, "parting_I1–Si2_Å": 3.92, "bonded": "I to 1 Zr; Si to 2 Si and 1 Zr; C to 1 Si (×2)"}}, "at_the_top": {"bonds_to_the_slab_Å": {"I1–Zr(s)": [3.26], "Si2–Si(s)": [2.31], "C6–Si(s)": [2.0]}, "own_bonds_Å": {"I1–Si2": 2.6, "Si2–I3": 2.5, "Si2–C4": 1.91, "C4–C6": 1.55, "C6–C8": 1.49, "C8–C10": 1.39, "C4–C12": 1.52, "C10–C12": 1.42}, "bader_charge_e": -1.02, "bader_charges_e": {"I1": -0.47, "Si2": 1.14, "I3": -0.48, "C4": -0.63, "C6": -0.52, "C8": -0.11, "C10": -0.04, "C12": -0.13}, "work_function_eV": {"clean": 4.95, "with_it": 4.36}, "d_band_centre_of_the_bonded_atoms_when_clean_eV": 1.3, "largest_move_of_a_slab_atom_Å": 0.28, "wavenumbers_cm-1": "65i 29 35 45 57 73 86 115 149 170 235 290 327 382 405 548 611 703 726 752 795 885 906 934 1001 1013 1042 1067 1093 1127 1202 1265 1353 1416 2767 2983 3091 3105 3114", "structure_Å": "I1 0.00 0.00 2.27; Si2 1.81 -1.72 1.56; I3 3.77 -1.31 3.05; C4 1.09 -3.40 2.12; H5 0.85 -3.19 3.19; C6 -0.24 -3.86 1.46; H7 -1.12 -3.28 1.76; C8 -0.27 -5.32 1.77; H9 -1.18 -5.92 1.74; C10 0.99 -5.75 2.16; H11 1.24 -6.79 2.39; C12 1.91 -4.68 2.16; H13 2.89 -4.71 2.63; Zr(s) -0.31 0.58 -0.93; Si(s) 2.04 -1.03 -0.63; Si(s) -0.03 -4.05 -0.52"}}, "run_times": ["a search for a fragment's poses with the learned potential PET-MAD (67 atoms): 502 s on 16 vCPUs (AMD EPYC).", "a search for a step's saddles with the learned potential PET-MAD (67 atoms): 766 s on 16 vCPUs (Intel Xeon).", "rev-vdW-DF2 search for a saddle and its ends in our DFT code, with the learned potential PET-MAD choosing the steps (67 atoms): 609 s on 16 vCPUs (Intel Xeon).", "rev-vdW-DF2 relaxation of a slab in our DFT code (54 atoms): 18 s on 16 vCPUs (AMD EPYC).", "rev-vdW-DF2 single point on a slab in our DFT code, with a search for lower electronic states, 3 runs (54 to 67 atoms): 11 to 225 s each on 16 vCPUs (AMD EPYC, Intel Xeon).", "r²SCAN+rVV10 single point on a slab in our DFT code, with a search for lower electronic states, 2 runs (54 to 67 atoms): 77 to 105 s each on 16 vCPUs (AMD EPYC, Intel Xeon).", "optB88-vdW single point on a slab in our DFT code, with a search for lower electronic states, 2 runs (54 to 67 atoms): 22 to 50 s each on 16 vCPUs (AMD EPYC, Intel Xeon).", "RPBE single point on a slab in our DFT code, with a search for lower electronic states, 2 runs (54 to 67 atoms): 16 to 25 s each on 16 vCPUs (AMD EPYC).", "searches for saddles and their ends with a learned potential, and not DFT (67 atoms): 27 s on one shared H100.", "rev-vdW-DF2 force constants of an adsorbate by finite differences in our DFT code, 3 runs (67 atoms): 263 to 427 s each on 16 vCPUs (Intel Xeon)."]}